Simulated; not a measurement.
{"formula": "La3Ni7Ag2", "space_group": "R-3m", "property": "optical response and colour of a metal", "method": {"name": "r²SCAN", "program": "dft", "known_error": "In our tests on 21 metals, its reflectance near 633 nm missed the measured one by 4 percentage points in the median, but by 19 to 28 in copper, TiN and AuAl₂, and in an earlier test by 38 in VN."}, "notes": ["The spectrum is that of independent particles, without local fields or spin–orbit coupling. The free electrons' damping isn't calculated, but taken as 0.1 eV. The transitions between bands are smeared by 0.1 eV, and their lifetimes, which would smooth peaks and dips, are left out.", "A reflectance is a flat surface's at normal incidence, and the colour is that of its mirror reflection in daylight. They and ε are means over polarisations. The film is free-standing and has that mean ε, and the sunlight is AM1.5G. The sphere is far smaller than the wavelength, and a value for a range is a mean over photon energy. The dip is the lowest clear local minimum from 390 to 750 nm, and its place is only rough.", "r²SCAN misplaces the f levels of La, so the transitions from or to them are unreliable.", "The lowest plasmon is taken as the first energy at which ε₁ rises through zero with an ε₂ under 2, or under 5 if that zero is sharp. The strongest peak of energy loss can lie far higher. Over 8 eV ε₁ often grazes zero, so the plasmon can be many eV wide, and another zero could have counted. Its energy hasn't been tested against measurement."], "values": {"unscreened_plasma_energy_of_free_electrons_eV": 2.67, "least_unscreened_plasma_energy_over_polarisations_eV": 2.26, "polarisation_of_plasmon_and_onset": "along c", "lowest_plasmon_eV": 9.56, "interband_onset_eV": null, "reflectance_percent": {"450 nm": 53, "550 nm": 55, "633 nm": 58, "650 nm": 59}, "permittivity_at_633_nm": {"ε1": -2.5, "ε2": 22}, "dip_in_reflectance": {"wavelength_nm": 390, "reflectance_percent": 52}, "interband_ε2": {"0.5 eV": 64, "0.75 eV": 52, "1 eV": 48, "1.25 eV": 41, "1.5 eV": 31, "2 eV": 21, "3 eV": 16, "5 eV": 5.8}, "plasmonic_quality_−ε1/ε2_at_633_nm": 0.11, "colour_CIELAB": {"L*": 79, "a*": 1, "b*": 2, "C*": 2}, "sunlight_absorbed_by_an_opaque_piece_percent": 40, "daylight_through_a_10_nm_film_percent": 22, "width_of_hyperbolic_range_eV": 0.0, "absorption_of_a_small_sphere_in_water_um2_per_um3": {"400 to 700 nm": 14, "700 to 1350 nm": 4.1}, "mean_interband_ε2_from_800_to_2500_nm": 46}, "structure": {"cell": {"a": 5.197, "c": 25.299}, "sites": [["La", "3a", 0, 0, 0], ["La", "6c", 0, 0, 0.1381], ["Ni", "3b", 0, 0, 0.5], ["Ni", "18h", 0.1657, 0.8343, 0.42], ["Ag", "6c", 0, 0, 0.3329]], "relaxed_in": "r²SCAN", "starting_structure": "a calculated one from the Alexandria database"}, "ground_state": {"method": "r²SCAN", "program": "dft", "energy_above_hull_meV_per_atom": 80, "magnetic_order": "none"}, "notes_on_the_results": {"notes": ["The free electrons' plasma energy is 2.67 eV (2.3 across c and 3.3 along c). The plasmon is given for light polarised along c, where the crystal conducts best. That polarisation's ε₁ first rises through zero at 0.59 eV, but with an ε₂ of 63 that is too damped to count as a plasmon. The lowest zero that is sharp, or has little loss, is the plasmon at 9.56 eV.", "For light polarised along c, the ε₂ of the transitions between bands is already over 1 at 0.3 eV, the lowest energy that is looked at, so no onset is given. A clear window, in which it stays under 1 just above the plasmon, is looked for only where the plasmon lies under 5 eV.", "At 633 nm, depending on the polarisation, it reflects 56% across c and 62% along c, a contrast of 6 points.", "The absorption of a small sphere of it in water has no strong, clear peak between 0.5 and 5 eV, but rises to 92 μm² per μm³ by 5 eV. The sphere's plasmon needs ε₁ near −3.5 and a small ε₂.", "From 1.00 eV to 1.56 eV, ε₁ is negative for one polarisation and positive for another, and that is the widest of several such stretches. But to count as hyperbolic it has to be larger in size than ε₂ in both, and no such range is 0.05 eV wide. Within that stretch it comes nearest at 1.21 eV, where ε is 6.3 + 38i across c and −8.1 + 48i along c."]}, "run_times": {"this_property": ["r²SCAN single point with independent-particle optics (12 atoms, 338 k-points, 169-point k-mesh for the optics, 232 bands, k·p interpolation between the k-points): 3.1 min on 4 vCPUs (Intel Xeon)."]}}